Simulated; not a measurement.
{"series": "H at one Ga vacancy (at Ga3, a vacancy of Ga) in a stack of amorphous Al₂O₃ on amorphous InGaZnO₄, by the number of passivating atoms", "what_changes": "the number of passivating atoms", "about": "These values are gathered from the members' own records, and the series may have further members that aren't given here. A pair of members is compared in the methods that have both. The methods disagree on it if two put it in opposite orders, each by more than any stated margin, and it's otherwise too close to tell if one is within that margin. Signs are counted likewise. A percentage is null where the mean size is within the margin. Agreement between methods doesn't show that they're right.", "quantities": [{"quantity": "the binding energy against the free atoms or radicals, in eV, with the Fermi level at mid-gap in amorphous InGaZnO₄", "methods_and_checks": ["Plane-wave PAW DFT, with waves that fade out about a cutoff of 510 eV and end at 561, the one k-point (¼, ¼, ¼) and 0.01 eV of Gaussian smearing. The meta-GGA r²SCAN and the screened hybrid HSE06 each relaxed all the atoms, at a fixed lattice. The learned potential PET-MAD proposed the forms. Each defect is in its lowest held charge, and a group such as OH is whole unless a note says otherwise. A layer's band edges are calculated apart, in the same functional on a k-mesh, and lined up by the potential at its inner atoms. They are the bulk material's, and lack a thin layer's confinement, though a monolayer's are those of the lone sheet. A crystal's have r²SCAN's shift from spin–orbit coupling, which nothing else has, and a glass's lie in the tails of its bands. Against 10 measured activation energies of H₂'s reaction with dangling bonds and of the H's loss, with zero-point terms, HSE06 was 0.35 eV off on average (16% of their size). That missed our marks, but beat predicting no change between like cases. The others' mean misses were: HISS 0.36 eV (17%), r²SCAN 0.39 eV (18%). At the Si and Ge of a channel, its barriers counted from H₂ in the gas were on average 0.33 eV too low (21%), and its energies to free an H atom 0.48 eV too high (18%). Some of the measured barriers count from H₂ dissolved in the oxide, which could move that first error by 0.1 eV (6%) either way. Those are all in Si, SiGe, SiC or SiO₂, and no other material's, passivant's or step's energy was checked. r²SCAN's anharmonic X–H stretches were on average 2.6% from 12 measured ones, some of them on free surfaces. That failed our check, as it did no better between like cases than predicting no change. Against 10 measured levels of dangling bonds at Si and SiC under SiO₂, HSE06 was 0.58 eV off on average (28% of the gap). That failed our check, as it did no better between like cases than predicting no change. On Si its +1/0 levels were on average 0.31 eV too low (28%), and its 0/−1 levels 0.13 eV too high (12%). On SiC those of a C adatom over a second-layer C, which may not be the measured centre, were 2.01 eV too high (62%). Against 46 measured levels of main-group defects in bulk crystals, placed in the middle of such stacks' channels, HSE06 gave a value for 43, and was 0.13 eV off on average (7% of the gap). That missed our marks, but beat predicting no change between like cases. Against 24 measured levels of transition metals placed likewise, HSE06 was 0.18 eV off on average (13% of the gap). That passed our check. Against 9 measured levels in insulators, which are less surely assigned, HSE06 gave a value for 7, and was 0.54 eV off on average (8% of the insulator's calculated gap), mostly too low. That missed our marks, but beat predicting no change between like cases. Against 36 measured valence offsets at insulators, HSE06 was 0.73 eV off on average (36% of their size), mostly too low. That missed our marks, but beat predicting no change between like cases. HSE06's isotropic hyperfine couplings were a median of 22% from 9 measured ones. That missed our marks, but beat predicting no change between like cases. For amorphous Al₂O₃ on amorphous InGaZnO₄, the HSE06 barrier for holes from amorphous InGaZnO₄ into amorphous Al₂O₃, as a mean over its interfaces, is 1.21 eV (127%) under one laboratory's measurement, and has the opposite sign, so which side's band edge is the higher is probably wrong here."], "members": [{"member": "H", "note": "At mid-gap HSE06 has the charge +1 when bare, and +2 with the passivant. In HSE06's charge +4 the passivant has left the defect's own atoms, and bonds to O246. In HSE06's charge +3 the passivant has left the defect's own atoms, and bonds to O224. In HSE06's charge +2 the passivant has left the defect's own atoms, and bonds to O224. In HSE06's charge +1 the passivant has left the defect's own atoms, and bonds to O224. In HSE06's charge 0 the passivant has left the defect's own atoms, and bonds to O246. In HSE06's charge −1 the passivant has left the defect's own atoms, and bonds to O224. Bare: In HSE06 these atoms have left their sites in the clean stack, by up to 2.6 Å: in charge +3 and +1, O268; in charge +2, O138, O266 and O268; in charge 0, O266. The energies and levels of such a charge include that rearrangement. Bare: In charge +2 and −3 the atoms ended in different forms in HSE06 and r²SCAN, so part of their difference is one of structure. Bare: In HSE06's charge +3 the stack has rebonded well beyond the defect, and an atom over 5 Å away has moved by over 1 Å. Its energy and levels include that rearrangement. Bare: In HSE06 the far atoms' potential fits the model of charge −3 poorly, so its correction is less sure. With the passivant: In HSE06 these atoms have left their sites in the clean stack, by up to 3.5 Å: in charge +4, Ga6, O266 and O268; in charge +3, Ga6 and O268; in charge +1, O266; in charge −1, Ga6. The energies and levels of such a charge include that rearrangement. With the passivant: In charge +4 the atoms ended in different forms in HSE06 and r²SCAN, so part of their difference is one of structure. With the passivant: In HSE06 the far atoms' potential fits the model of charge −1 poorly, so its correction is less sure.", "HSE06": 4.37, "HISS": 4.5, "r²SCAN": 4.59}, {"member": "2 H", "note": "At mid-gap HSE06 has the charge +1 when bare, and +1 with the passivant. In HSE06's charge +5 the passivant has left the defect's own atoms, and bonds to O246 and O264. In HSE06's charge −1 the passivant has left the defect's own atoms, and bonds to O224 and O246. Bare: In HSE06 these atoms have left their sites in the clean stack, by up to 2.6 Å: in charge +3 and +1, O268; in charge +2, O138, O266 and O268; in charge 0, O266. The energies and levels of such a charge include that rearrangement. Bare: In charge +2 and −3 the atoms ended in different forms in HSE06 and r²SCAN, so part of their difference is one of structure. Bare: In HSE06's charge +3 the stack has rebonded well beyond the defect, and an atom over 5 Å away has moved by over 1 Å. Its energy and levels include that rearrangement. Bare: In HSE06 the far atoms' potential fits the model of charge −3 poorly, so its correction is less sure. With the passivant: In HSE06 these atoms have left their sites in the clean stack, by up to 3.0 Å: in charge +5, Ga6, Zn41, O243, O266 and O268; in charge +4 and +3, Ga6, Zn41 and O268; in charge +2, Ga6, Zn41 and O266; in charge +1 and 0, O138 and O266; in charge −1, Ga6, Zn47 and O266. The energies and levels of such a charge include that rearrangement. With the passivant: In charge +1 the atoms ended in different forms in HSE06 and r²SCAN, so part of their difference is one of structure. With the passivant: In HSE06's charge +5 and 0 the stack has rebonded well beyond the defect, and an atom over 5 Å away has moved by over 1 Å. Its energy and levels include that rearrangement. With the passivant: In HSE06 the far atoms' potential fits the model of charge +5 poorly, so its correction is less sure.", "HSE06": 8.64, "HISS": 8.79, "r²SCAN": 8.88}, {"member": "3 H", "note": "At mid-gap HSE06 has the charge +1 when bare, and +2 with the passivant. In HSE06's charge 0 the passivant has left the defect's own atoms, and bonds to O215, O224 and O246. Bare: In HSE06 these atoms have left their sites in the clean stack, by up to 2.6 Å: in charge +3 and +1, O268; in charge +2, O138, O266 and O268; in charge 0, O266. The energies and levels of such a charge include that rearrangement. Bare: In charge +2 and −3 the atoms ended in different forms in HSE06 and r²SCAN, so part of their difference is one of structure. Bare: In HSE06's charge +3 the stack has rebonded well beyond the defect, and an atom over 5 Å away has moved by over 1 Å. Its energy and levels include that rearrangement. Bare: In HSE06 the far atoms' potential fits the model of charge −3 poorly, so its correction is less sure. With the passivant: In HSE06's charge 0 a neighbouring Zn has moved into the vacant site and left its own, which makes another defect. So a level between such a charge and another joins two different defects. With the passivant: In HSE06 these atoms have left their sites in the clean stack, by up to 2.4 Å: in charge +4 and +3, Zn41 and O266; in charge +2 and +1, O138 and O266. The energies and levels of such a charge include that rearrangement. With the passivant: In charge +1 the atoms ended in different forms in HSE06 and r²SCAN, so part of their difference is one of structure. With the passivant: In HSE06's charge +3 the stack has rebonded well beyond the defect, and an atom over 5 Å away has moved by over 1 Å. Its energy and levels include that rearrangement. ", "HSE06": 13.04, "HISS": 13.35, "r²SCAN": 13.48}], "agreement": {"margin": 0.05, "all methods": {"on_each_member's_sign": {"agree": 3, "disagree": 0}, "on_each_pair's_order": {"agree": 3, "disagree": 0}}, "HISS against HSE06": {"on_each_member's_sign": {"agree": 3, "disagree": 0}, "on_each_pair's_order": {"agree": 3, "disagree": 0}, "mean_difference": 0.197, "mean_absolute_difference_as_percent_of_the_mean_size": 2.3, "mean_absolute_difference_in_changes_between_members_as_percent_of_their_mean_size": 2.1}, "r²SCAN against HSE06": {"on_each_member's_sign": {"agree": 3, "disagree": 0}, "on_each_pair's_order": {"agree": 3, "disagree": 0}, "mean_difference": 0.3, "mean_absolute_difference_as_percent_of_the_mean_size": 3.5, "mean_absolute_difference_in_changes_between_members_as_percent_of_their_mean_size": 2.5}}}, {"quantity": "the energy that passivation takes up, in eV, with atoms exchanged with their elements and the Fermi level at mid-gap in amorphous InGaZnO₄", "methods_and_checks": ["Plane-wave PAW DFT, with waves that fade out about a cutoff of 510 eV and end at 561, the one k-point (¼, ¼, ¼) and 0.01 eV of Gaussian smearing. The meta-GGA r²SCAN and the screened hybrid HSE06 each relaxed all the atoms, at a fixed lattice. The learned potential PET-MAD proposed the forms. Each defect is in its lowest held charge, and a group such as OH is whole unless a note says otherwise. A layer's band edges are calculated apart, in the same functional on a k-mesh, and lined up by the potential at its inner atoms. They are the bulk material's, and lack a thin layer's confinement, though a monolayer's are those of the lone sheet. A crystal's have r²SCAN's shift from spin–orbit coupling, which nothing else has, and a glass's lie in the tails of its bands. Against 10 measured activation energies of H₂'s reaction with dangling bonds and of the H's loss, with zero-point terms, HSE06 was 0.35 eV off on average (16% of their size). That missed our marks, but beat predicting no change between like cases. The others' mean misses were: HISS 0.36 eV (17%), r²SCAN 0.39 eV (18%). At the Si and Ge of a channel, its barriers counted from H₂ in the gas were on average 0.33 eV too low (21%), and its energies to free an H atom 0.48 eV too high (18%). Some of the measured barriers count from H₂ dissolved in the oxide, which could move that first error by 0.1 eV (6%) either way. Those are all in Si, SiGe, SiC or SiO₂, and no other material's, passivant's or step's energy was checked. r²SCAN's anharmonic X–H stretches were on average 2.6% from 12 measured ones, some of them on free surfaces. That failed our check, as it did no better between like cases than predicting no change. Against 10 measured levels of dangling bonds at Si and SiC under SiO₂, HSE06 was 0.58 eV off on average (28% of the gap). That failed our check, as it did no better between like cases than predicting no change. On Si its +1/0 levels were on average 0.31 eV too low (28%), and its 0/−1 levels 0.13 eV too high (12%). On SiC those of a C adatom over a second-layer C, which may not be the measured centre, were 2.01 eV too high (62%). Against 46 measured levels of main-group defects in bulk crystals, placed in the middle of such stacks' channels, HSE06 gave a value for 43, and was 0.13 eV off on average (7% of the gap). That missed our marks, but beat predicting no change between like cases. Against 24 measured levels of transition metals placed likewise, HSE06 was 0.18 eV off on average (13% of the gap). That passed our check. Against 9 measured levels in insulators, which are less surely assigned, HSE06 gave a value for 7, and was 0.54 eV off on average (8% of the insulator's calculated gap), mostly too low. That missed our marks, but beat predicting no change between like cases. Against 36 measured valence offsets at insulators, HSE06 was 0.73 eV off on average (36% of their size), mostly too low. That missed our marks, but beat predicting no change between like cases. HSE06's isotropic hyperfine couplings were a median of 22% from 9 measured ones. That missed our marks, but beat predicting no change between like cases. For amorphous Al₂O₃ on amorphous InGaZnO₄, the HSE06 barrier for holes from amorphous InGaZnO₄ into amorphous Al₂O₃, as a mean over its interfaces, is 1.21 eV (127%) under one laboratory's measurement, and has the opposite sign, so which side's band edge is the higher is probably wrong here."], "members": [{"member": "H", "note": "At mid-gap HSE06 has the charge +1 when bare, and +2 with the passivant. In HSE06's charge +4 the passivant has left the defect's own atoms, and bonds to O246. In HSE06's charge +3 the passivant has left the defect's own atoms, and bonds to O224. In HSE06's charge +2 the passivant has left the defect's own atoms, and bonds to O224. In HSE06's charge +1 the passivant has left the defect's own atoms, and bonds to O224. In HSE06's charge 0 the passivant has left the defect's own atoms, and bonds to O246. In HSE06's charge −1 the passivant has left the defect's own atoms, and bonds to O224. Bare: In HSE06 these atoms have left their sites in the clean stack, by up to 2.6 Å: in charge +3 and +1, O268; in charge +2, O138, O266 and O268; in charge 0, O266. The energies and levels of such a charge include that rearrangement. Bare: In charge +2 and −3 the atoms ended in different forms in HSE06 and r²SCAN, so part of their difference is one of structure. Bare: In HSE06's charge +3 the stack has rebonded well beyond the defect, and an atom over 5 Å away has moved by over 1 Å. Its energy and levels include that rearrangement. Bare: In HSE06 the far atoms' potential fits the model of charge −3 poorly, so its correction is less sure. With the passivant: In HSE06 these atoms have left their sites in the clean stack, by up to 3.5 Å: in charge +4, Ga6, O266 and O268; in charge +3, Ga6 and O268; in charge +1, O266; in charge −1, Ga6. The energies and levels of such a charge include that rearrangement. With the passivant: In charge +4 the atoms ended in different forms in HSE06 and r²SCAN, so part of their difference is one of structure. With the passivant: In HSE06 the far atoms' potential fits the model of charge −1 poorly, so its correction is less sure.", "HISS": -2.24}, {"member": "2 H", "note": "At mid-gap HSE06 has the charge +1 when bare, and +1 with the passivant. In HSE06's charge +5 the passivant has left the defect's own atoms, and bonds to O246 and O264. In HSE06's charge −1 the passivant has left the defect's own atoms, and bonds to O224 and O246. Bare: In HSE06 these atoms have left their sites in the clean stack, by up to 2.6 Å: in charge +3 and +1, O268; in charge +2, O138, O266 and O268; in charge 0, O266. The energies and levels of such a charge include that rearrangement. Bare: In charge +2 and −3 the atoms ended in different forms in HSE06 and r²SCAN, so part of their difference is one of structure. Bare: In HSE06's charge +3 the stack has rebonded well beyond the defect, and an atom over 5 Å away has moved by over 1 Å. Its energy and levels include that rearrangement. Bare: In HSE06 the far atoms' potential fits the model of charge −3 poorly, so its correction is less sure. With the passivant: In HSE06 these atoms have left their sites in the clean stack, by up to 3.0 Å: in charge +5, Ga6, Zn41, O243, O266 and O268; in charge +4 and +3, Ga6, Zn41 and O268; in charge +2, Ga6, Zn41 and O266; in charge +1 and 0, O138 and O266; in charge −1, Ga6, Zn47 and O266. The energies and levels of such a charge include that rearrangement. With the passivant: In charge +1 the atoms ended in different forms in HSE06 and r²SCAN, so part of their difference is one of structure. With the passivant: In HSE06's charge +5 and 0 the stack has rebonded well beyond the defect, and an atom over 5 Å away has moved by over 1 Å. Its energy and levels include that rearrangement. With the passivant: In HSE06 the far atoms' potential fits the model of charge +5 poorly, so its correction is less sure.", "HSE06": -4.11, "HISS": -4.26, "r²SCAN": -4.22}, {"member": "3 H", "note": "At mid-gap HSE06 has the charge +1 when bare, and +2 with the passivant. In HSE06's charge 0 the passivant has left the defect's own atoms, and bonds to O215, O224 and O246. Bare: In HSE06 these atoms have left their sites in the clean stack, by up to 2.6 Å: in charge +3 and +1, O268; in charge +2, O138, O266 and O268; in charge 0, O266. The energies and levels of such a charge include that rearrangement. Bare: In charge +2 and −3 the atoms ended in different forms in HSE06 and r²SCAN, so part of their difference is one of structure. Bare: In HSE06's charge +3 the stack has rebonded well beyond the defect, and an atom over 5 Å away has moved by over 1 Å. Its energy and levels include that rearrangement. Bare: In HSE06 the far atoms' potential fits the model of charge −3 poorly, so its correction is less sure. With the passivant: In HSE06's charge 0 a neighbouring Zn has moved into the vacant site and left its own, which makes another defect. So a level between such a charge and another joins two different defects. With the passivant: In HSE06 these atoms have left their sites in the clean stack, by up to 2.4 Å: in charge +4 and +3, Zn41 and O266; in charge +2 and +1, O138 and O266. The energies and levels of such a charge include that rearrangement. With the passivant: In charge +1 the atoms ended in different forms in HSE06 and r²SCAN, so part of their difference is one of structure. With the passivant: In HSE06's charge +3 the stack has rebonded well beyond the defect, and an atom over 5 Å away has moved by over 1 Å. Its energy and levels include that rearrangement. ", "HSE06": -6.25, "HISS": -6.57, "r²SCAN": -6.48}]}, {"quantity": "the level +4/+3 with the passivant, in eV over the valence edge of amorphous InGaZnO₄", "methods_and_checks": ["Plane-wave PAW DFT, with waves that fade out about a cutoff of 510 eV and end at 561, the one k-point (¼, ¼, ¼) and 0.01 eV of Gaussian smearing. The meta-GGA r²SCAN and the screened hybrid HSE06 each relaxed all the atoms, at a fixed lattice. The learned potential PET-MAD proposed the forms. Each defect is in its lowest held charge, and a group such as OH is whole unless a note says otherwise. A layer's band edges are calculated apart, in the same functional on a k-mesh, and lined up by the potential at its inner atoms. They are the bulk material's, and lack a thin layer's confinement, though a monolayer's are those of the lone sheet. A crystal's have r²SCAN's shift from spin–orbit coupling, which nothing else has, and a glass's lie in the tails of its bands. Against 10 measured activation energies of H₂'s reaction with dangling bonds and of the H's loss, with zero-point terms, HSE06 was 0.35 eV off on average (16% of their size). That missed our marks, but beat predicting no change between like cases. The others' mean misses were: HISS 0.36 eV (17%), r²SCAN 0.39 eV (18%). At the Si and Ge of a channel, its barriers counted from H₂ in the gas were on average 0.33 eV too low (21%), and its energies to free an H atom 0.48 eV too high (18%). Some of the measured barriers count from H₂ dissolved in the oxide, which could move that first error by 0.1 eV (6%) either way. Those are all in Si, SiGe, SiC or SiO₂, and no other material's, passivant's or step's energy was checked. r²SCAN's anharmonic X–H stretches were on average 2.6% from 12 measured ones, some of them on free surfaces. That failed our check, as it did no better between like cases than predicting no change. Against 10 measured levels of dangling bonds at Si and SiC under SiO₂, HSE06 was 0.58 eV off on average (28% of the gap). That failed our check, as it did no better between like cases than predicting no change. On Si its +1/0 levels were on average 0.31 eV too low (28%), and its 0/−1 levels 0.13 eV too high (12%). On SiC those of a C adatom over a second-layer C, which may not be the measured centre, were 2.01 eV too high (62%). Against 46 measured levels of main-group defects in bulk crystals, placed in the middle of such stacks' channels, HSE06 gave a value for 43, and was 0.13 eV off on average (7% of the gap). That missed our marks, but beat predicting no change between like cases. Against 24 measured levels of transition metals placed likewise, HSE06 was 0.18 eV off on average (13% of the gap). That passed our check. Against 9 measured levels in insulators, which are less surely assigned, HSE06 gave a value for 7, and was 0.54 eV off on average (8% of the insulator's calculated gap), mostly too low. That missed our marks, but beat predicting no change between like cases. Against 36 measured valence offsets at insulators, HSE06 was 0.73 eV off on average (36% of their size), mostly too low. That missed our marks, but beat predicting no change between like cases. HSE06's isotropic hyperfine couplings were a median of 22% from 9 measured ones. That missed our marks, but beat predicting no change between like cases. For amorphous Al₂O₃ on amorphous InGaZnO₄, the HSE06 barrier for holes from amorphous InGaZnO₄ into amorphous Al₂O₃, as a mean over its interfaces, is 1.21 eV (127%) under one laboratory's measurement, and has the opposite sign, so which side's band edge is the higher is probably wrong here."], "members": [{"member": "H", "note": "In HSE06 these two charges are never the lowest together. In HSE06's charge +4 the passivant has left the defect's own atoms, and bonds to O246. In HSE06's charge +3 the passivant has left the defect's own atoms, and bonds to O224. In HSE06's charge +2 the passivant has left the defect's own atoms, and bonds to O224. In HSE06's charge +1 the passivant has left the defect's own atoms, and bonds to O224. In HSE06's charge 0 the passivant has left the defect's own atoms, and bonds to O246. In HSE06's charge −1 the passivant has left the defect's own atoms, and bonds to O224. Bare: In HSE06 these atoms have left their sites in the clean stack, by up to 2.6 Å: in charge +3 and +1, O268; in charge +2, O138, O266 and O268; in charge 0, O266. The energies and levels of such a charge include that rearrangement. Bare: In charge +2 and −3 the atoms ended in different forms in HSE06 and r²SCAN, so part of their difference is one of structure. Bare: In HSE06's charge +3 the stack has rebonded well beyond the defect, and an atom over 5 Å away has moved by over 1 Å. Its energy and levels include that rearrangement. Bare: In HSE06 the far atoms' potential fits the model of charge −3 poorly, so its correction is less sure. With the passivant: In HSE06 these atoms have left their sites in the clean stack, by up to 3.5 Å: in charge +4, Ga6, O266 and O268; in charge +3, Ga6 and O268; in charge +1, O266; in charge −1, Ga6. The energies and levels of such a charge include that rearrangement. With the passivant: In charge +4 the atoms ended in different forms in HSE06 and r²SCAN, so part of their difference is one of structure. With the passivant: In HSE06 the far atoms' potential fits the model of charge −1 poorly, so its correction is less sure.", "HSE06": 1.53, "HISS": 2.05, "TASK": -0.54}, {"member": "2 H", "note": "In HSE06 these two charges are never the lowest together. In HSE06's charge +5 the passivant has left the defect's own atoms, and bonds to O246 and O264. In HSE06's charge −1 the passivant has left the defect's own atoms, and bonds to O224 and O246. Bare: In HSE06 these atoms have left their sites in the clean stack, by up to 2.6 Å: in charge +3 and +1, O268; in charge +2, O138, O266 and O268; in charge 0, O266. The energies and levels of such a charge include that rearrangement. Bare: In charge +2 and −3 the atoms ended in different forms in HSE06 and r²SCAN, so part of their difference is one of structure. Bare: In HSE06's charge +3 the stack has rebonded well beyond the defect, and an atom over 5 Å away has moved by over 1 Å. Its energy and levels include that rearrangement. Bare: In HSE06 the far atoms' potential fits the model of charge −3 poorly, so its correction is less sure. With the passivant: In HSE06 these atoms have left their sites in the clean stack, by up to 3.0 Å: in charge +5, Ga6, Zn41, O243, O266 and O268; in charge +4 and +3, Ga6, Zn41 and O268; in charge +2, Ga6, Zn41 and O266; in charge +1 and 0, O138 and O266; in charge −1, Ga6, Zn47 and O266. The energies and levels of such a charge include that rearrangement. With the passivant: In charge +1 the atoms ended in different forms in HSE06 and r²SCAN, so part of their difference is one of structure. With the passivant: In HSE06's charge +5 and 0 the stack has rebonded well beyond the defect, and an atom over 5 Å away has moved by over 1 Å. Its energy and levels include that rearrangement. With the passivant: In HSE06 the far atoms' potential fits the model of charge +5 poorly, so its correction is less sure.", "HSE06": -0.13, "HISS": 0.31, "TASK": -1.29}, {"member": "3 H", "note": "In HSE06's charge 0 the passivant has left the defect's own atoms, and bonds to O215, O224 and O246. Bare: In HSE06 these atoms have left their sites in the clean stack, by up to 2.6 Å: in charge +3 and +1, O268; in charge +2, O138, O266 and O268; in charge 0, O266. The energies and levels of such a charge include that rearrangement. Bare: In charge +2 and −3 the atoms ended in different forms in HSE06 and r²SCAN, so part of their difference is one of structure. Bare: In HSE06's charge +3 the stack has rebonded well beyond the defect, and an atom over 5 Å away has moved by over 1 Å. Its energy and levels include that rearrangement. Bare: In HSE06 the far atoms' potential fits the model of charge −3 poorly, so its correction is less sure. With the passivant: In HSE06's charge 0 a neighbouring Zn has moved into the vacant site and left its own, which makes another defect. So a level between such a charge and another joins two different defects. With the passivant: In HSE06 these atoms have left their sites in the clean stack, by up to 2.4 Å: in charge +4 and +3, Zn41 and O266; in charge +2 and +1, O138 and O266. The energies and levels of such a charge include that rearrangement. With the passivant: In charge +1 the atoms ended in different forms in HSE06 and r²SCAN, so part of their difference is one of structure. With the passivant: In HSE06's charge +3 the stack has rebonded well beyond the defect, and an atom over 5 Å away has moved by over 1 Å. Its energy and levels include that rearrangement. ", "TASK": -0.07}]}, {"quantity": "the level +3/+2 with the passivant, in eV over the valence edge of amorphous InGaZnO₄", "methods_and_checks": ["Plane-wave PAW DFT, with waves that fade out about a cutoff of 510 eV and end at 561, the one k-point (¼, ¼, ¼) and 0.01 eV of Gaussian smearing. The meta-GGA r²SCAN and the screened hybrid HSE06 each relaxed all the atoms, at a fixed lattice. The learned potential PET-MAD proposed the forms. Each defect is in its lowest held charge, and a group such as OH is whole unless a note says otherwise. A layer's band edges are calculated apart, in the same functional on a k-mesh, and lined up by the potential at its inner atoms. They are the bulk material's, and lack a thin layer's confinement, though a monolayer's are those of the lone sheet. A crystal's have r²SCAN's shift from spin–orbit coupling, which nothing else has, and a glass's lie in the tails of its bands. Against 10 measured activation energies of H₂'s reaction with dangling bonds and of the H's loss, with zero-point terms, HSE06 was 0.35 eV off on average (16% of their size). That missed our marks, but beat predicting no change between like cases. The others' mean misses were: HISS 0.36 eV (17%), r²SCAN 0.39 eV (18%). At the Si and Ge of a channel, its barriers counted from H₂ in the gas were on average 0.33 eV too low (21%), and its energies to free an H atom 0.48 eV too high (18%). Some of the measured barriers count from H₂ dissolved in the oxide, which could move that first error by 0.1 eV (6%) either way. Those are all in Si, SiGe, SiC or SiO₂, and no other material's, passivant's or step's energy was checked. r²SCAN's anharmonic X–H stretches were on average 2.6% from 12 measured ones, some of them on free surfaces. That failed our check, as it did no better between like cases than predicting no change. Against 10 measured levels of dangling bonds at Si and SiC under SiO₂, HSE06 was 0.58 eV off on average (28% of the gap). That failed our check, as it did no better between like cases than predicting no change. On Si its +1/0 levels were on average 0.31 eV too low (28%), and its 0/−1 levels 0.13 eV too high (12%). On SiC those of a C adatom over a second-layer C, which may not be the measured centre, were 2.01 eV too high (62%). Against 46 measured levels of main-group defects in bulk crystals, placed in the middle of such stacks' channels, HSE06 gave a value for 43, and was 0.13 eV off on average (7% of the gap). That missed our marks, but beat predicting no change between like cases. Against 24 measured levels of transition metals placed likewise, HSE06 was 0.18 eV off on average (13% of the gap). That passed our check. Against 9 measured levels in insulators, which are less surely assigned, HSE06 gave a value for 7, and was 0.54 eV off on average (8% of the insulator's calculated gap), mostly too low. That missed our marks, but beat predicting no change between like cases. Against 36 measured valence offsets at insulators, HSE06 was 0.73 eV off on average (36% of their size), mostly too low. That missed our marks, but beat predicting no change between like cases. HSE06's isotropic hyperfine couplings were a median of 22% from 9 measured ones. That missed our marks, but beat predicting no change between like cases. For amorphous Al₂O₃ on amorphous InGaZnO₄, the HSE06 barrier for holes from amorphous InGaZnO₄ into amorphous Al₂O₃, as a mean over its interfaces, is 1.21 eV (127%) under one laboratory's measurement, and has the opposite sign, so which side's band edge is the higher is probably wrong here."], "members": [{"member": "H", "note": "In HSE06 these two charges are never the lowest together. In HSE06's charge +4 the passivant has left the defect's own atoms, and bonds to O246. In HSE06's charge +3 the passivant has left the defect's own atoms, and bonds to O224. In HSE06's charge +2 the passivant has left the defect's own atoms, and bonds to O224. In HSE06's charge +1 the passivant has left the defect's own atoms, and bonds to O224. In HSE06's charge 0 the passivant has left the defect's own atoms, and bonds to O246. In HSE06's charge −1 the passivant has left the defect's own atoms, and bonds to O224. Bare: In HSE06 these atoms have left their sites in the clean stack, by up to 2.6 Å: in charge +3 and +1, O268; in charge +2, O138, O266 and O268; in charge 0, O266. The energies and levels of such a charge include that rearrangement. Bare: In charge +2 and −3 the atoms ended in different forms in HSE06 and r²SCAN, so part of their difference is one of structure. Bare: In HSE06's charge +3 the stack has rebonded well beyond the defect, and an atom over 5 Å away has moved by over 1 Å. Its energy and levels include that rearrangement. Bare: In HSE06 the far atoms' potential fits the model of charge −3 poorly, so its correction is less sure. With the passivant: In HSE06 these atoms have left their sites in the clean stack, by up to 3.5 Å: in charge +4, Ga6, O266 and O268; in charge +3, Ga6 and O268; in charge +1, O266; in charge −1, Ga6. The energies and levels of such a charge include that rearrangement. With the passivant: In charge +4 the atoms ended in different forms in HSE06 and r²SCAN, so part of their difference is one of structure. With the passivant: In HSE06 the far atoms' potential fits the model of charge −1 poorly, so its correction is less sure.", "HSE06": -0.12, "HISS": 0.4, "TASK": -1.2}, {"member": "2 H", "note": "In HSE06 these two charges are never the lowest together. In HSE06's charge +5 the passivant has left the defect's own atoms, and bonds to O246 and O264. In HSE06's charge −1 the passivant has left the defect's own atoms, and bonds to O224 and O246. Bare: In HSE06 these atoms have left their sites in the clean stack, by up to 2.6 Å: in charge +3 and +1, O268; in charge +2, O138, O266 and O268; in charge 0, O266. The energies and levels of such a charge include that rearrangement. Bare: In charge +2 and −3 the atoms ended in different forms in HSE06 and r²SCAN, so part of their difference is one of structure. Bare: In HSE06's charge +3 the stack has rebonded well beyond the defect, and an atom over 5 Å away has moved by over 1 Å. Its energy and levels include that rearrangement. Bare: In HSE06 the far atoms' potential fits the model of charge −3 poorly, so its correction is less sure. With the passivant: In HSE06 these atoms have left their sites in the clean stack, by up to 3.0 Å: in charge +5, Ga6, Zn41, O243, O266 and O268; in charge +4 and +3, Ga6, Zn41 and O268; in charge +2, Ga6, Zn41 and O266; in charge +1 and 0, O138 and O266; in charge −1, Ga6, Zn47 and O266. The energies and levels of such a charge include that rearrangement. With the passivant: In charge +1 the atoms ended in different forms in HSE06 and r²SCAN, so part of their difference is one of structure. With the passivant: In HSE06's charge +5 and 0 the stack has rebonded well beyond the defect, and an atom over 5 Å away has moved by over 1 Å. Its energy and levels include that rearrangement. With the passivant: In HSE06 the far atoms' potential fits the model of charge +5 poorly, so its correction is less sure.", "HSE06": 0.85, "HISS": 1.35, "r²SCAN": -0.12}, {"member": "3 H", "note": "In HSE06's charge 0 the passivant has left the defect's own atoms, and bonds to O215, O224 and O246. Bare: In HSE06 these atoms have left their sites in the clean stack, by up to 2.6 Å: in charge +3 and +1, O268; in charge +2, O138, O266 and O268; in charge 0, O266. The energies and levels of such a charge include that rearrangement. Bare: In charge +2 and −3 the atoms ended in different forms in HSE06 and r²SCAN, so part of their difference is one of structure. Bare: In HSE06's charge +3 the stack has rebonded well beyond the defect, and an atom over 5 Å away has moved by over 1 Å. Its energy and levels include that rearrangement. Bare: In HSE06 the far atoms' potential fits the model of charge −3 poorly, so its correction is less sure. With the passivant: In HSE06's charge 0 a neighbouring Zn has moved into the vacant site and left its own, which makes another defect. So a level between such a charge and another joins two different defects. With the passivant: In HSE06 these atoms have left their sites in the clean stack, by up to 2.4 Å: in charge +4 and +3, Zn41 and O266; in charge +2 and +1, O138 and O266. The energies and levels of such a charge include that rearrangement. With the passivant: In charge +1 the atoms ended in different forms in HSE06 and r²SCAN, so part of their difference is one of structure. With the passivant: In HSE06's charge +3 the stack has rebonded well beyond the defect, and an atom over 5 Å away has moved by over 1 Å. Its energy and levels include that rearrangement. "}]}, {"quantity": "the level +2/+1 with the passivant, in eV over the valence edge of amorphous InGaZnO₄", "methods_and_checks": ["Plane-wave PAW DFT, with waves that fade out about a cutoff of 510 eV and end at 561, the one k-point (¼, ¼, ¼) and 0.01 eV of Gaussian smearing. The meta-GGA r²SCAN and the screened hybrid HSE06 each relaxed all the atoms, at a fixed lattice. The learned potential PET-MAD proposed the forms. Each defect is in its lowest held charge, and a group such as OH is whole unless a note says otherwise. A layer's band edges are calculated apart, in the same functional on a k-mesh, and lined up by the potential at its inner atoms. They are the bulk material's, and lack a thin layer's confinement, though a monolayer's are those of the lone sheet. A crystal's have r²SCAN's shift from spin–orbit coupling, which nothing else has, and a glass's lie in the tails of its bands. Against 10 measured activation energies of H₂'s reaction with dangling bonds and of the H's loss, with zero-point terms, HSE06 was 0.35 eV off on average (16% of their size). That missed our marks, but beat predicting no change between like cases. The others' mean misses were: HISS 0.36 eV (17%), r²SCAN 0.39 eV (18%). At the Si and Ge of a channel, its barriers counted from H₂ in the gas were on average 0.33 eV too low (21%), and its energies to free an H atom 0.48 eV too high (18%). Some of the measured barriers count from H₂ dissolved in the oxide, which could move that first error by 0.1 eV (6%) either way. Those are all in Si, SiGe, SiC or SiO₂, and no other material's, passivant's or step's energy was checked. r²SCAN's anharmonic X–H stretches were on average 2.6% from 12 measured ones, some of them on free surfaces. That failed our check, as it did no better between like cases than predicting no change. Against 10 measured levels of dangling bonds at Si and SiC under SiO₂, HSE06 was 0.58 eV off on average (28% of the gap). That failed our check, as it did no better between like cases than predicting no change. On Si its +1/0 levels were on average 0.31 eV too low (28%), and its 0/−1 levels 0.13 eV too high (12%). On SiC those of a C adatom over a second-layer C, which may not be the measured centre, were 2.01 eV too high (62%). Against 46 measured levels of main-group defects in bulk crystals, placed in the middle of such stacks' channels, HSE06 gave a value for 43, and was 0.13 eV off on average (7% of the gap). That missed our marks, but beat predicting no change between like cases. Against 24 measured levels of transition metals placed likewise, HSE06 was 0.18 eV off on average (13% of the gap). That passed our check. Against 9 measured levels in insulators, which are less surely assigned, HSE06 gave a value for 7, and was 0.54 eV off on average (8% of the insulator's calculated gap), mostly too low. That missed our marks, but beat predicting no change between like cases. Against 36 measured valence offsets at insulators, HSE06 was 0.73 eV off on average (36% of their size), mostly too low. That missed our marks, but beat predicting no change between like cases. HSE06's isotropic hyperfine couplings were a median of 22% from 9 measured ones. That missed our marks, but beat predicting no change between like cases. For amorphous Al₂O₃ on amorphous InGaZnO₄, the HSE06 barrier for holes from amorphous InGaZnO₄ into amorphous Al₂O₃, as a mean over its interfaces, is 1.21 eV (127%) under one laboratory's measurement, and has the opposite sign, so which side's band edge is the higher is probably wrong here."], "members": [{"member": "H", "note": "In HSE06 these two charges are never the lowest together. In HSE06's charge +4 the passivant has left the defect's own atoms, and bonds to O246. In HSE06's charge +3 the passivant has left the defect's own atoms, and bonds to O224. In HSE06's charge +2 the passivant has left the defect's own atoms, and bonds to O224. In HSE06's charge +1 the passivant has left the defect's own atoms, and bonds to O224. In HSE06's charge 0 the passivant has left the defect's own atoms, and bonds to O246. In HSE06's charge −1 the passivant has left the defect's own atoms, and bonds to O224. Bare: In HSE06 these atoms have left their sites in the clean stack, by up to 2.6 Å: in charge +3 and +1, O268; in charge +2, O138, O266 and O268; in charge 0, O266. The energies and levels of such a charge include that rearrangement. Bare: In charge +2 and −3 the atoms ended in different forms in HSE06 and r²SCAN, so part of their difference is one of structure. Bare: In HSE06's charge +3 the stack has rebonded well beyond the defect, and an atom over 5 Å away has moved by over 1 Å. Its energy and levels include that rearrangement. Bare: In HSE06 the far atoms' potential fits the model of charge −3 poorly, so its correction is less sure. With the passivant: In HSE06 these atoms have left their sites in the clean stack, by up to 3.5 Å: in charge +4, Ga6, O266 and O268; in charge +3, Ga6 and O268; in charge +1, O266; in charge −1, Ga6. The energies and levels of such a charge include that rearrangement. With the passivant: In charge +4 the atoms ended in different forms in HSE06 and r²SCAN, so part of their difference is one of structure. With the passivant: In HSE06 the far atoms' potential fits the model of charge −1 poorly, so its correction is less sure.", "HSE06": 1.48, "HISS": 1.94, "TASK": 1.0, "r²SCAN": 0.53}, {"member": "2 H", "note": "In HSE06 these two charges are never the lowest together. In HSE06's charge +5 the passivant has left the defect's own atoms, and bonds to O246 and O264. In HSE06's charge −1 the passivant has left the defect's own atoms, and bonds to O224 and O246. Bare: In HSE06 these atoms have left their sites in the clean stack, by up to 2.6 Å: in charge +3 and +1, O268; in charge +2, O138, O266 and O268; in charge 0, O266. The energies and levels of such a charge include that rearrangement. Bare: In charge +2 and −3 the atoms ended in different forms in HSE06 and r²SCAN, so part of their difference is one of structure. Bare: In HSE06's charge +3 the stack has rebonded well beyond the defect, and an atom over 5 Å away has moved by over 1 Å. Its energy and levels include that rearrangement. Bare: In HSE06 the far atoms' potential fits the model of charge −3 poorly, so its correction is less sure. With the passivant: In HSE06 these atoms have left their sites in the clean stack, by up to 3.0 Å: in charge +5, Ga6, Zn41, O243, O266 and O268; in charge +4 and +3, Ga6, Zn41 and O268; in charge +2, Ga6, Zn41 and O266; in charge +1 and 0, O138 and O266; in charge −1, Ga6, Zn47 and O266. The energies and levels of such a charge include that rearrangement. With the passivant: In charge +1 the atoms ended in different forms in HSE06 and r²SCAN, so part of their difference is one of structure. With the passivant: In HSE06's charge +5 and 0 the stack has rebonded well beyond the defect, and an atom over 5 Å away has moved by over 1 Å. Its energy and levels include that rearrangement. With the passivant: In HSE06 the far atoms' potential fits the model of charge +5 poorly, so its correction is less sure.", "HSE06": 0.45, "HISS": 1.03, "TASK": -0.77, "r²SCAN": -0.53}, {"member": "3 H", "note": "In HSE06 these two charges are never the lowest together. In HSE06's charge 0 the passivant has left the defect's own atoms, and bonds to O215, O224 and O246. Bare: In HSE06 these atoms have left their sites in the clean stack, by up to 2.6 Å: in charge +3 and +1, O268; in charge +2, O138, O266 and O268; in charge 0, O266. The energies and levels of such a charge include that rearrangement. Bare: In charge +2 and −3 the atoms ended in different forms in HSE06 and r²SCAN, so part of their difference is one of structure. Bare: In HSE06's charge +3 the stack has rebonded well beyond the defect, and an atom over 5 Å away has moved by over 1 Å. Its energy and levels include that rearrangement. Bare: In HSE06 the far atoms' potential fits the model of charge −3 poorly, so its correction is less sure. With the passivant: In HSE06's charge 0 a neighbouring Zn has moved into the vacant site and left its own, which makes another defect. So a level between such a charge and another joins two different defects. With the passivant: In HSE06 these atoms have left their sites in the clean stack, by up to 2.4 Å: in charge +4 and +3, Zn41 and O266; in charge +2 and +1, O138 and O266. The energies and levels of such a charge include that rearrangement. With the passivant: In charge +1 the atoms ended in different forms in HSE06 and r²SCAN, so part of their difference is one of structure. With the passivant: In HSE06's charge +3 the stack has rebonded well beyond the defect, and an atom over 5 Å away has moved by over 1 Å. Its energy and levels include that rearrangement. ", "HSE06": 2.12, "HISS": 2.75, "TASK": 0.54, "r²SCAN": 0.82}], "agreement": {"margin": 0.05, "HISS against HSE06": {"on_each_member's_sign": {"agree": 3, "disagree": 0}, "on_each_pair's_order": {"agree": 3, "disagree": 0}, "mean_difference": 0.557, "mean_absolute_difference_as_percent_of_the_mean_size": 41.2, "mean_absolute_difference_in_changes_between_members_as_percent_of_their_mean_size": 10.2}, "TASK against HSE06": {"on_each_member's_sign": {"agree": 2, "disagree": 1}, "on_each_pair's_order": {"agree": 2, "disagree": 1}, "mean_difference": -1.09, "mean_absolute_difference_as_percent_of_the_mean_size": 81.0, "mean_absolute_difference_in_changes_between_members_as_percent_of_their_mean_size": 65.9}, "r²SCAN against HSE06": {"on_each_member's_sign": {"agree": 2, "disagree": 1}, "on_each_pair's_order": {"agree": 3, "disagree": 0}, "mean_difference": -1.08, "mean_absolute_difference_as_percent_of_the_mean_size": 79.8, "mean_absolute_difference_in_changes_between_members_as_percent_of_their_mean_size": 21.0}}}, {"quantity": "the level +2/0 with the passivant, in eV over the valence edge of amorphous InGaZnO₄", "methods_and_checks": ["Plane-wave PAW DFT, with waves that fade out about a cutoff of 510 eV and end at 561, the one k-point (¼, ¼, ¼) and 0.01 eV of Gaussian smearing. The meta-GGA r²SCAN and the screened hybrid HSE06 each relaxed all the atoms, at a fixed lattice. The learned potential PET-MAD proposed the forms. Each defect is in its lowest held charge, and a group such as OH is whole unless a note says otherwise. A layer's band edges are calculated apart, in the same functional on a k-mesh, and lined up by the potential at its inner atoms. They are the bulk material's, and lack a thin layer's confinement, though a monolayer's are those of the lone sheet. A crystal's have r²SCAN's shift from spin–orbit coupling, which nothing else has, and a glass's lie in the tails of its bands. Against 10 measured activation energies of H₂'s reaction with dangling bonds and of the H's loss, with zero-point terms, HSE06 was 0.35 eV off on average (16% of their size). That missed our marks, but beat predicting no change between like cases. The others' mean misses were: HISS 0.36 eV (17%), r²SCAN 0.39 eV (18%). At the Si and Ge of a channel, its barriers counted from H₂ in the gas were on average 0.33 eV too low (21%), and its energies to free an H atom 0.48 eV too high (18%). Some of the measured barriers count from H₂ dissolved in the oxide, which could move that first error by 0.1 eV (6%) either way. Those are all in Si, SiGe, SiC or SiO₂, and no other material's, passivant's or step's energy was checked. r²SCAN's anharmonic X–H stretches were on average 2.6% from 12 measured ones, some of them on free surfaces. That failed our check, as it did no better between like cases than predicting no change. Against 10 measured levels of dangling bonds at Si and SiC under SiO₂, HSE06 was 0.58 eV off on average (28% of the gap). That failed our check, as it did no better between like cases than predicting no change. On Si its +1/0 levels were on average 0.31 eV too low (28%), and its 0/−1 levels 0.13 eV too high (12%). On SiC those of a C adatom over a second-layer C, which may not be the measured centre, were 2.01 eV too high (62%). Against 46 measured levels of main-group defects in bulk crystals, placed in the middle of such stacks' channels, HSE06 gave a value for 43, and was 0.13 eV off on average (7% of the gap). That missed our marks, but beat predicting no change between like cases. Against 24 measured levels of transition metals placed likewise, HSE06 was 0.18 eV off on average (13% of the gap). That passed our check. Against 9 measured levels in insulators, which are less surely assigned, HSE06 gave a value for 7, and was 0.54 eV off on average (8% of the insulator's calculated gap), mostly too low. That missed our marks, but beat predicting no change between like cases. Against 36 measured valence offsets at insulators, HSE06 was 0.73 eV off on average (36% of their size), mostly too low. That missed our marks, but beat predicting no change between like cases. HSE06's isotropic hyperfine couplings were a median of 22% from 9 measured ones. That missed our marks, but beat predicting no change between like cases. For amorphous Al₂O₃ on amorphous InGaZnO₄, the HSE06 barrier for holes from amorphous InGaZnO₄ into amorphous Al₂O₃, as a mean over its interfaces, is 1.21 eV (127%) under one laboratory's measurement, and has the opposite sign, so which side's band edge is the higher is probably wrong here."], "members": [{"member": "H", "note": "In HSE06's charge +4 the passivant has left the defect's own atoms, and bonds to O246. In HSE06's charge +3 the passivant has left the defect's own atoms, and bonds to O224. In HSE06's charge +2 the passivant has left the defect's own atoms, and bonds to O224. In HSE06's charge +1 the passivant has left the defect's own atoms, and bonds to O224. In HSE06's charge 0 the passivant has left the defect's own atoms, and bonds to O246. In HSE06's charge −1 the passivant has left the defect's own atoms, and bonds to O224. Bare: In HSE06 these atoms have left their sites in the clean stack, by up to 2.6 Å: in charge +3 and +1, O268; in charge +2, O138, O266 and O268; in charge 0, O266. The energies and levels of such a charge include that rearrangement. Bare: In charge +2 and −3 the atoms ended in different forms in HSE06 and r²SCAN, so part of their difference is one of structure. Bare: In HSE06's charge +3 the stack has rebonded well beyond the defect, and an atom over 5 Å away has moved by over 1 Å. Its energy and levels include that rearrangement. Bare: In HSE06 the far atoms' potential fits the model of charge −3 poorly, so its correction is less sure. With the passivant: In HSE06 these atoms have left their sites in the clean stack, by up to 3.5 Å: in charge +4, Ga6, O266 and O268; in charge +3, Ga6 and O268; in charge +1, O266; in charge −1, Ga6. The energies and levels of such a charge include that rearrangement. With the passivant: In charge +4 the atoms ended in different forms in HSE06 and r²SCAN, so part of their difference is one of structure. With the passivant: In HSE06 the far atoms' potential fits the model of charge −1 poorly, so its correction is less sure.", "HSE06": 1.45, "HISS": 2.01, "r²SCAN": 0.46}, {"member": "3 H", "note": "In HSE06's charge 0 the passivant has left the defect's own atoms, and bonds to O215, O224 and O246. Bare: In HSE06 these atoms have left their sites in the clean stack, by up to 2.6 Å: in charge +3 and +1, O268; in charge +2, O138, O266 and O268; in charge 0, O266. The energies and levels of such a charge include that rearrangement. Bare: In charge +2 and −3 the atoms ended in different forms in HSE06 and r²SCAN, so part of their difference is one of structure. Bare: In HSE06's charge +3 the stack has rebonded well beyond the defect, and an atom over 5 Å away has moved by over 1 Å. Its energy and levels include that rearrangement. Bare: In HSE06 the far atoms' potential fits the model of charge −3 poorly, so its correction is less sure. With the passivant: In HSE06's charge 0 a neighbouring Zn has moved into the vacant site and left its own, which makes another defect. So a level between such a charge and another joins two different defects. With the passivant: In HSE06 these atoms have left their sites in the clean stack, by up to 2.4 Å: in charge +4 and +3, Zn41 and O266; in charge +2 and +1, O138 and O266. The energies and levels of such a charge include that rearrangement. With the passivant: In charge +1 the atoms ended in different forms in HSE06 and r²SCAN, so part of their difference is one of structure. With the passivant: In HSE06's charge +3 the stack has rebonded well beyond the defect, and an atom over 5 Å away has moved by over 1 Å. Its energy and levels include that rearrangement. ", "HSE06": 1.44, "HISS": 1.96, "TASK": 0.05, "r²SCAN": 0.38}]}, {"quantity": "the level +1/0 with the passivant, in eV over the valence edge of amorphous InGaZnO₄", "methods_and_checks": ["Plane-wave PAW DFT, with waves that fade out about a cutoff of 510 eV and end at 561, the one k-point (¼, ¼, ¼) and 0.01 eV of Gaussian smearing. The meta-GGA r²SCAN and the screened hybrid HSE06 each relaxed all the atoms, at a fixed lattice. The learned potential PET-MAD proposed the forms. Each defect is in its lowest held charge, and a group such as OH is whole unless a note says otherwise. A layer's band edges are calculated apart, in the same functional on a k-mesh, and lined up by the potential at its inner atoms. They are the bulk material's, and lack a thin layer's confinement, though a monolayer's are those of the lone sheet. A crystal's have r²SCAN's shift from spin–orbit coupling, which nothing else has, and a glass's lie in the tails of its bands. Against 10 measured activation energies of H₂'s reaction with dangling bonds and of the H's loss, with zero-point terms, HSE06 was 0.35 eV off on average (16% of their size). That missed our marks, but beat predicting no change between like cases. The others' mean misses were: HISS 0.36 eV (17%), r²SCAN 0.39 eV (18%). At the Si and Ge of a channel, its barriers counted from H₂ in the gas were on average 0.33 eV too low (21%), and its energies to free an H atom 0.48 eV too high (18%). Some of the measured barriers count from H₂ dissolved in the oxide, which could move that first error by 0.1 eV (6%) either way. Those are all in Si, SiGe, SiC or SiO₂, and no other material's, passivant's or step's energy was checked. r²SCAN's anharmonic X–H stretches were on average 2.6% from 12 measured ones, some of them on free surfaces. That failed our check, as it did no better between like cases than predicting no change. Against 10 measured levels of dangling bonds at Si and SiC under SiO₂, HSE06 was 0.58 eV off on average (28% of the gap). That failed our check, as it did no better between like cases than predicting no change. On Si its +1/0 levels were on average 0.31 eV too low (28%), and its 0/−1 levels 0.13 eV too high (12%). On SiC those of a C adatom over a second-layer C, which may not be the measured centre, were 2.01 eV too high (62%). Against 46 measured levels of main-group defects in bulk crystals, placed in the middle of such stacks' channels, HSE06 gave a value for 43, and was 0.13 eV off on average (7% of the gap). That missed our marks, but beat predicting no change between like cases. Against 24 measured levels of transition metals placed likewise, HSE06 was 0.18 eV off on average (13% of the gap). That passed our check. Against 9 measured levels in insulators, which are less surely assigned, HSE06 gave a value for 7, and was 0.54 eV off on average (8% of the insulator's calculated gap), mostly too low. That missed our marks, but beat predicting no change between like cases. Against 36 measured valence offsets at insulators, HSE06 was 0.73 eV off on average (36% of their size), mostly too low. That missed our marks, but beat predicting no change between like cases. HSE06's isotropic hyperfine couplings were a median of 22% from 9 measured ones. That missed our marks, but beat predicting no change between like cases. For amorphous Al₂O₃ on amorphous InGaZnO₄, the HSE06 barrier for holes from amorphous InGaZnO₄ into amorphous Al₂O₃, as a mean over its interfaces, is 1.21 eV (127%) under one laboratory's measurement, and has the opposite sign, so which side's band edge is the higher is probably wrong here."], "members": [{"member": "H", "note": "In HSE06 these two charges are never the lowest together. In HSE06's charge +4 the passivant has left the defect's own atoms, and bonds to O246. In HSE06's charge +3 the passivant has left the defect's own atoms, and bonds to O224. In HSE06's charge +2 the passivant has left the defect's own atoms, and bonds to O224. In HSE06's charge +1 the passivant has left the defect's own atoms, and bonds to O224. In HSE06's charge 0 the passivant has left the defect's own atoms, and bonds to O246. In HSE06's charge −1 the passivant has left the defect's own atoms, and bonds to O224. Bare: In HSE06 these atoms have left their sites in the clean stack, by up to 2.6 Å: in charge +3 and +1, O268; in charge +2, O138, O266 and O268; in charge 0, O266. The energies and levels of such a charge include that rearrangement. Bare: In charge +2 and −3 the atoms ended in different forms in HSE06 and r²SCAN, so part of their difference is one of structure. Bare: In HSE06's charge +3 the stack has rebonded well beyond the defect, and an atom over 5 Å away has moved by over 1 Å. Its energy and levels include that rearrangement. Bare: In HSE06 the far atoms' potential fits the model of charge −3 poorly, so its correction is less sure. With the passivant: In HSE06 these atoms have left their sites in the clean stack, by up to 3.5 Å: in charge +4, Ga6, O266 and O268; in charge +3, Ga6 and O268; in charge +1, O266; in charge −1, Ga6. The energies and levels of such a charge include that rearrangement. With the passivant: In charge +4 the atoms ended in different forms in HSE06 and r²SCAN, so part of their difference is one of structure. With the passivant: In HSE06 the far atoms' potential fits the model of charge −1 poorly, so its correction is less sure.", "HSE06": 1.42, "HISS": 2.09, "TASK": -0.11, "r²SCAN": 0.38}, {"member": "2 H", "note": "In HSE06 these two charges are never the lowest together. In HSE06's charge +5 the passivant has left the defect's own atoms, and bonds to O246 and O264. In HSE06's charge −1 the passivant has left the defect's own atoms, and bonds to O224 and O246. Bare: In HSE06 these atoms have left their sites in the clean stack, by up to 2.6 Å: in charge +3 and +1, O268; in charge +2, O138, O266 and O268; in charge 0, O266. The energies and levels of such a charge include that rearrangement. Bare: In charge +2 and −3 the atoms ended in different forms in HSE06 and r²SCAN, so part of their difference is one of structure. Bare: In HSE06's charge +3 the stack has rebonded well beyond the defect, and an atom over 5 Å away has moved by over 1 Å. Its energy and levels include that rearrangement. Bare: In HSE06 the far atoms' potential fits the model of charge −3 poorly, so its correction is less sure. With the passivant: In HSE06 these atoms have left their sites in the clean stack, by up to 3.0 Å: in charge +5, Ga6, Zn41, O243, O266 and O268; in charge +4 and +3, Ga6, Zn41 and O268; in charge +2, Ga6, Zn41 and O266; in charge +1 and 0, O138 and O266; in charge −1, Ga6, Zn47 and O266. The energies and levels of such a charge include that rearrangement. With the passivant: In charge +1 the atoms ended in different forms in HSE06 and r²SCAN, so part of their difference is one of structure. With the passivant: In HSE06's charge +5 and 0 the stack has rebonded well beyond the defect, and an atom over 5 Å away has moved by over 1 Å. Its energy and levels include that rearrangement. With the passivant: In HSE06 the far atoms' potential fits the model of charge +5 poorly, so its correction is less sure.", "TASK": 0.3}, {"member": "3 H", "note": "In HSE06 these two charges are never the lowest together. In HSE06's charge 0 the passivant has left the defect's own atoms, and bonds to O215, O224 and O246. Bare: In HSE06 these atoms have left their sites in the clean stack, by up to 2.6 Å: in charge +3 and +1, O268; in charge +2, O138, O266 and O268; in charge 0, O266. The energies and levels of such a charge include that rearrangement. Bare: In charge +2 and −3 the atoms ended in different forms in HSE06 and r²SCAN, so part of their difference is one of structure. Bare: In HSE06's charge +3 the stack has rebonded well beyond the defect, and an atom over 5 Å away has moved by over 1 Å. Its energy and levels include that rearrangement. Bare: In HSE06 the far atoms' potential fits the model of charge −3 poorly, so its correction is less sure. With the passivant: In HSE06's charge 0 a neighbouring Zn has moved into the vacant site and left its own, which makes another defect. So a level between such a charge and another joins two different defects. With the passivant: In HSE06 these atoms have left their sites in the clean stack, by up to 2.4 Å: in charge +4 and +3, Zn41 and O266; in charge +2 and +1, O138 and O266. The energies and levels of such a charge include that rearrangement. With the passivant: In charge +1 the atoms ended in different forms in HSE06 and r²SCAN, so part of their difference is one of structure. With the passivant: In HSE06's charge +3 the stack has rebonded well beyond the defect, and an atom over 5 Å away has moved by over 1 Å. Its energy and levels include that rearrangement. ", "HSE06": 0.76, "r²SCAN": -0.07}]}, {"quantity": "the level 0/−1 with the passivant, in eV over the valence edge of amorphous InGaZnO₄", "methods_and_checks": ["Plane-wave PAW DFT, with waves that fade out about a cutoff of 510 eV and end at 561, the one k-point (¼, ¼, ¼) and 0.01 eV of Gaussian smearing. The meta-GGA r²SCAN and the screened hybrid HSE06 each relaxed all the atoms, at a fixed lattice. The learned potential PET-MAD proposed the forms. Each defect is in its lowest held charge, and a group such as OH is whole unless a note says otherwise. A layer's band edges are calculated apart, in the same functional on a k-mesh, and lined up by the potential at its inner atoms. They are the bulk material's, and lack a thin layer's confinement, though a monolayer's are those of the lone sheet. A crystal's have r²SCAN's shift from spin–orbit coupling, which nothing else has, and a glass's lie in the tails of its bands. Against 10 measured activation energies of H₂'s reaction with dangling bonds and of the H's loss, with zero-point terms, HSE06 was 0.35 eV off on average (16% of their size). That missed our marks, but beat predicting no change between like cases. The others' mean misses were: HISS 0.36 eV (17%), r²SCAN 0.39 eV (18%). At the Si and Ge of a channel, its barriers counted from H₂ in the gas were on average 0.33 eV too low (21%), and its energies to free an H atom 0.48 eV too high (18%). Some of the measured barriers count from H₂ dissolved in the oxide, which could move that first error by 0.1 eV (6%) either way. Those are all in Si, SiGe, SiC or SiO₂, and no other material's, passivant's or step's energy was checked. r²SCAN's anharmonic X–H stretches were on average 2.6% from 12 measured ones, some of them on free surfaces. That failed our check, as it did no better between like cases than predicting no change. Against 10 measured levels of dangling bonds at Si and SiC under SiO₂, HSE06 was 0.58 eV off on average (28% of the gap). That failed our check, as it did no better between like cases than predicting no change. On Si its +1/0 levels were on average 0.31 eV too low (28%), and its 0/−1 levels 0.13 eV too high (12%). On SiC those of a C adatom over a second-layer C, which may not be the measured centre, were 2.01 eV too high (62%). Against 46 measured levels of main-group defects in bulk crystals, placed in the middle of such stacks' channels, HSE06 gave a value for 43, and was 0.13 eV off on average (7% of the gap). That missed our marks, but beat predicting no change between like cases. Against 24 measured levels of transition metals placed likewise, HSE06 was 0.18 eV off on average (13% of the gap). That passed our check. Against 9 measured levels in insulators, which are less surely assigned, HSE06 gave a value for 7, and was 0.54 eV off on average (8% of the insulator's calculated gap), mostly too low. That missed our marks, but beat predicting no change between like cases. Against 36 measured valence offsets at insulators, HSE06 was 0.73 eV off on average (36% of their size), mostly too low. That missed our marks, but beat predicting no change between like cases. HSE06's isotropic hyperfine couplings were a median of 22% from 9 measured ones. That missed our marks, but beat predicting no change between like cases. For amorphous Al₂O₃ on amorphous InGaZnO₄, the HSE06 barrier for holes from amorphous InGaZnO₄ into amorphous Al₂O₃, as a mean over its interfaces, is 1.21 eV (127%) under one laboratory's measurement, and has the opposite sign, so which side's band edge is the higher is probably wrong here."], "members": [{"member": "H", "note": "In HSE06 these two charges are never the lowest together. In HSE06's charge +4 the passivant has left the defect's own atoms, and bonds to O246. In HSE06's charge +3 the passivant has left the defect's own atoms, and bonds to O224. In HSE06's charge +2 the passivant has left the defect's own atoms, and bonds to O224. In HSE06's charge +1 the passivant has left the defect's own atoms, and bonds to O224. In HSE06's charge 0 the passivant has left the defect's own atoms, and bonds to O246. In HSE06's charge −1 the passivant has left the defect's own atoms, and bonds to O224. Bare: In HSE06 these atoms have left their sites in the clean stack, by up to 2.6 Å: in charge +3 and +1, O268; in charge +2, O138, O266 and O268; in charge 0, O266. The energies and levels of such a charge include that rearrangement. Bare: In charge +2 and −3 the atoms ended in different forms in HSE06 and r²SCAN, so part of their difference is one of structure. Bare: In HSE06's charge +3 the stack has rebonded well beyond the defect, and an atom over 5 Å away has moved by over 1 Å. Its energy and levels include that rearrangement. Bare: In HSE06 the far atoms' potential fits the model of charge −3 poorly, so its correction is less sure. With the passivant: In HSE06 these atoms have left their sites in the clean stack, by up to 3.5 Å: in charge +4, Ga6, O266 and O268; in charge +3, Ga6 and O268; in charge +1, O266; in charge −1, Ga6. The energies and levels of such a charge include that rearrangement. With the passivant: In charge +4 the atoms ended in different forms in HSE06 and r²SCAN, so part of their difference is one of structure. With the passivant: In HSE06 the far atoms' potential fits the model of charge −1 poorly, so its correction is less sure.", "HSE06": 2.43, "HISS": 2.96, "TASK": 1.15, "r²SCAN": 1.22}, {"member": "2 H", "note": "In HSE06 these two charges are never the lowest together. In HSE06's charge +5 the passivant has left the defect's own atoms, and bonds to O246 and O264. In HSE06's charge −1 the passivant has left the defect's own atoms, and bonds to O224 and O246. Bare: In HSE06 these atoms have left their sites in the clean stack, by up to 2.6 Å: in charge +3 and +1, O268; in charge +2, O138, O266 and O268; in charge 0, O266. The energies and levels of such a charge include that rearrangement. Bare: In charge +2 and −3 the atoms ended in different forms in HSE06 and r²SCAN, so part of their difference is one of structure. Bare: In HSE06's charge +3 the stack has rebonded well beyond the defect, and an atom over 5 Å away has moved by over 1 Å. Its energy and levels include that rearrangement. Bare: In HSE06 the far atoms' potential fits the model of charge −3 poorly, so its correction is less sure. With the passivant: In HSE06 these atoms have left their sites in the clean stack, by up to 3.0 Å: in charge +5, Ga6, Zn41, O243, O266 and O268; in charge +4 and +3, Ga6, Zn41 and O268; in charge +2, Ga6, Zn41 and O266; in charge +1 and 0, O138 and O266; in charge −1, Ga6, Zn47 and O266. The energies and levels of such a charge include that rearrangement. With the passivant: In charge +1 the atoms ended in different forms in HSE06 and r²SCAN, so part of their difference is one of structure. With the passivant: In HSE06's charge +5 and 0 the stack has rebonded well beyond the defect, and an atom over 5 Å away has moved by over 1 Å. Its energy and levels include that rearrangement. With the passivant: In HSE06 the far atoms' potential fits the model of charge +5 poorly, so its correction is less sure.", "r²SCAN": 0.5}]}]}